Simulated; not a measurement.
{"formula": "CeO2", "space_group": "Fm-3m", "property": "a structure, formation energy and energy above competing phases from up to four learned potentials", "method": {"name": "a look by learned potentials, starting from the crystal as relaxed in r²SCAN", "program": "UPET 0.3.1; MACE 0.3.16; ASE 3.30", "run_in": "the learned potential PET-OMATPES", "as_run": ["Learned potentials relaxed the crystal again, with its symmetry kept, so the structure and all values here come from their relaxations and not from DFT's. They give no moments and no gap. This is PET-OMATPES's structure."], "in_general": "Up to four learned potentials, and not DFT, relax the crystal, its elements and its likeliest competing phases: PET-MAD 1.6 and PET-OMATPES, which learned r²SCAN, and PET-OMat and MACE-MPA-0, which learned PBE. The first that suits it gives the values. None has dispersion or tells magnetic orders apart. For nine in ten dense, nonmagnetic crystals, volume was within 1% of r²SCAN's, and energy above competing phases within 25 meV per atom. ASE relaxes each structure, and our own scripts compare their energies. A gas is taken as a solid, with a fixed correction to r²SCAN's gas in the potentials that learned that functional."}, "notes": ["potential | learned from | space group | volume (Å³ per atom) | formation energy (eV per atom) | height above the lowest mixture (meV per atom)", "PET-MAD is left out, since it didn't learn Ce soundly.", "Fixed settings of the potentials' relaxations of a crystal and its competing phases, unless a run says otherwise: BFGS moves the atoms and the cell together, in steps of up to 0.15 Å, until the forces are under 0.003 eV/Å or ten energies in a row lie within 0.04 meV per atom. It stops after 300 steps, or fewer in a cell of over 20 atoms, and has then settled only if its energy moved by under 2 meV per atom in the last fifth of those steps."], "structure": {"cell": {"a": 5.438}, "sites": [["Ce", "4a", 0, 0, 0], ["O", "8c", 0.25, 0.25, 0.25]], "relaxed_in": "r²SCAN", "starting_structure": "a measured one from the Crystallography Open Database"}, "values": {"volume_in_a_learned_potential_at_its_own_relaxed_structure_in_Å³_per_atom": 13.38, "formation_energy_in_a_learned_potential_at_its_own_relaxed_structures_in_eV_per_atom": -3.724, "energy_above_competing_phases_in_a_learned_potential_at_its_own_relaxed_structures_in_meV_per_atom": -118}, "notes_on_the_results": {"notes": ["Learned potentials relaxed the crystal again, with its symmetry kept, so the structure and all values here come from their relaxations and not from DFT's. They give no moments and no gap. This is PET-OMATPES's structure.", "Relaxed CeO₂: space group Fm-3m, 3 atoms in the primitive cell, 13.38 Å³ per atom, 7.12 g/cm³", "{\"group\": \"Fm-3m\", \"cell\": {\"a\": 5.435}, \"sites\": [[\"Ce\", \"4a\", 0, 0, 0], [\"O\", \"8c\", 0.25, 0.25, 0.25]]}", "Neighbours: Ce has 8 O at 2.35 Å [CeO₈ cube]. O has 4 Ce at 2.35 Å. The shortest Ce–Ce distance is 3.84 Å.", "PET-OMATPES | r²SCAN | Fm-3m | 13.38 | −3.724 | −118", "PET-OMat | PBE | Fm-3m | 13.59 | −3.457 | −110", "MACE-MPA-0 | PBE | Fm-3m | 13.57 | −3.388 | −93", "Each potential's energies are on its own scale. It relaxed the elements too, and the listed phases that were likeliest to compete: 2 compounds of other formulas. In PET-OMATPES the energy above these competing phases is −118 meV per atom, which is the height above the mixture.", "In PET-OMATPES and PET-OMat, the lowest mixture is 96% Ce₁₇O₃₂ (from the Materials Project, space group P-1) and 4% elemental O (based on a solid in space group C2/m), by atoms. In MACE-MPA-0, it is 96% Ce₁₇O₃₂ (from the Materials Project, space group P-1) and 4% elemental O (based on a solid in space group Cmmm, relaxed from C2/m), by atoms.", "Relaxing the crystal took 2 steps in PET-OMATPES (from PET-OMat's result), 2 steps in PET-OMat and 2 steps in MACE-MPA-0."]}, "run_times": {"this_calculation": ["The learned potentials MACE-MPA-0, PET-OMat and PET-OMATPES, relaxation in each, 6 runs: from 11 s (3 atoms) to 35 s (49 atoms) on 4 vCPUs (AMD EPYC), summing to 1.9 min.", "The learned potentials MACE-MPA-0, PET-MAD, PET-OMat and PET-OMATPES, relaxation in each (8 atoms): 48 s on 4 vCPUs (AMD EPYC).", "Together these used 11 vCPU-minutes."]}}